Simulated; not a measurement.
{"formula": "Na2Cd(SO4)2", "space_group": "C2/c", "property": "band gap under pressure", "method": {"name": "r²SCAN, from cells of slightly less and more volume with the shape and atoms relaxed, at 0 K", "program": "dft", "known_error": "In our tests of r²SCAN on nine mostly stiff crystals without moments, the gap's dE/d ln V was on average 1.0 eV from the measured one and its dE/dP 7 meV per GPa, though a soft crystal's error per GPa can be many times that."}, "notes": ["The remaining notes are on the crystal's structure and ground state.", "The gap in r²SCAN is typically 20 to 30% too narrow, by our tests."], "values": {"gap_slope_with_pressure_meV_per_GPa": 96.9, "gap_slope_with_log_volume_eV": -4.42, "least_direct_gap_slope_with_log_volume_eV": -4.8, "hydrostatic_bulk_modulus_GPa": 45.6}, "structure": {"cell": {"a": 10.005, "b": 8.211, "c": 8.606, "beta": 113.86}, "sites": [["Na", "8f", 0.1379, 0.0551, 0.436], ["Cd", "4e", 0, 0.5657, 0.25], ["S", "8f", 0.1895, 0.2866, 0.1883], ["O", "8f", 0.1157, 0.1283, 0.1336], ["O", "8f", 0.1363, 0.4106, 0.0524], ["O", "8f", 0.1497, 0.2288, 0.7527], ["O", "8f", 0.1587, 0.3461, 0.3348]], "relaxed_in": "r²SCAN", "starting_structure": "a measured one from the Crystallography Open Database"}, "ground_state": {"method": "r²SCAN", "program": "dft", "energy_above_hull_meV_per_atom": 0, "band_gap_eV": 4.79, "magnetic_order": "none"}, "notes_on_the_results": {"notes": ["With 2% less and more volume (steps of 0.02 in ln V), and the shape and atoms relaxed, the pressure changes by +0.98 and −0.84 GPa, which is a bulk modulus of 45.6 GPa. Each 1% of volume changes a by 0.46%, b by 0.18% and c by 0.54%, and the angles too.", "The r²SCAN gap changes by +91 meV when squeezed and by −86 meV when stretched, so dE/d ln V is −4.42 eV and dE/dP is 96.9 meV per GPa.", "The least direct gap changes by +99 meV when squeezed and by −93 meV when stretched, so its dE/d ln V is −4.80 eV and its dE/dP is 105.1 meV per GPa."]}, "run_times": {"this_property": ["r²SCAN relaxation in a fixed cell, 9 runs (26 atoms, 147 k-points): from 16 s (2 steps) to 38 s (7 steps) on 16 vCPUs (AMD EPYC), summing to 4.0 min.", "r²SCAN single point with band energies, 3 runs (26 atoms, 32 k-points, bands at 44 k-points): 7 to 13 s each on 16 vCPUs (AMD EPYC), summing to 30 s.", "Together these used 71 vCPU-minutes."]}}